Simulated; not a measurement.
{"series": "H replaced by I, on Ge(100)-(2×1), with one H on each dimer atom", "what_changes": "the coverage", "about": "These values are gathered from the members' own records, and the series may have further members that aren't given here. A pair of members is compared in the methods that have both. The methods disagree on it if two put it in opposite orders, each by more than any stated margin, and it's otherwise too close to tell if one is within that margin. Signs are counted likewise. A percentage is null where the mean size is within the margin. Agreement between methods doesn't show that they're right.", "quantities": [{"quantity": "the mean energy of H(surface) + HI(g) → I(surface) + H₂(g), in eV", "methods_and_checks": ["r²SCAN+rVV10, on the lowest structures that a search on learned potentials and DFT's relaxations found. A mean or a change counts from the starting surface. RPBE, rev-vdW-DF2 and HSE06 are single points on the r²SCAN+rVV10 structures and lattice, and of those only rev-vdW-DF2 has dispersion. The cell keeps the untreated lattice, so a modified layer can be strained. Energies have no zero-point, thermal or spin–orbit terms, and none is a barrier. Against measurements, r²SCAN+rVV10 overbound atoms on metals by a mean 12% of their bonds (28% for halogens), where RPBE erred by 5%, and its shifts of levels were off by 38%. Both missed our marks. No binding energy was checked on a semiconductor."], "members": [{"member": "0.8 per nm², or 1/8 for each (1×1) cell of the unreconstructed face", "note": "The added atoms lie on the surface, and break none of its back bonds.", "r²SCAN+rVV10": -1.03, "RPBE": -0.81, "rev-vdW-DF2": -1.05, "HSE06": -0.81}, {"member": "1.6 per nm², or 1/4 for each (1×1) cell of the unreconstructed face", "note": "The added atoms lie on the surface, and break none of its back bonds.", "r²SCAN+rVV10": -1.02, "RPBE": -0.8, "rev-vdW-DF2": -1.05, "HSE06": -0.8}, {"member": "3.1 per nm², or 1/2 for each (1×1) cell of the unreconstructed face", "note": "The added atoms lie on the surface, and break none of its back bonds.", "r²SCAN+rVV10": -1.02, "RPBE": -0.76, "rev-vdW-DF2": -1.03, "HSE06": -0.77}, {"member": "4.7 per nm², or 3/4 for each (1×1) cell of the unreconstructed face", "note": "The added atoms lie on the surface, and break none of its back bonds.", "r²SCAN+rVV10": -0.96, "RPBE": -0.66, "rev-vdW-DF2": -0.97, "HSE06": -0.7}, {"member": "6.3 per nm², or 1 for each (1×1) cell of the unreconstructed face", "note": "The added atoms lie on the surface, and break none of its back bonds.", "r²SCAN+rVV10": -0.89, "RPBE": -0.54, "rev-vdW-DF2": -0.91, "HSE06": -0.61}], "agreement": {"margin": 0.03, "all methods": {"on_each_member's_sign": {"agree": 5, "disagree": 0}, "on_each_pair's_order": {"agree": 7, "disagree": 0, "too_close_to_tell": 3}}, "RPBE against r²SCAN+rVV10": {"on_each_member's_sign": {"agree": 5, "disagree": 0}, "on_each_pair's_order": {"agree": 7, "disagree": 0, "too_close_to_tell": 3}, "mean_difference": 0.27, "mean_absolute_difference_as_percent_of_the_mean_size": 27.4, "mean_absolute_difference_in_changes_between_members_as_percent_of_their_mean_size": 100.0}, "rev-vdW-DF2 against r²SCAN+rVV10": {"on_each_member's_sign": {"agree": 5, "disagree": 0}, "on_each_pair's_order": {"agree": 7, "disagree": 0, "too_close_to_tell": 3}, "mean_difference": -0.018, "mean_absolute_difference_as_percent_of_the_mean_size": 1.8, "mean_absolute_difference_in_changes_between_members_as_percent_of_their_mean_size": 14.7}, "HSE06 against r²SCAN+rVV10": {"on_each_member's_sign": {"agree": 5, "disagree": 0}, "on_each_pair's_order": {"agree": 7, "disagree": 0, "too_close_to_tell": 3}, "mean_difference": 0.246, "mean_absolute_difference_as_percent_of_the_mean_size": 25.0, "mean_absolute_difference_in_changes_between_members_as_percent_of_their_mean_size": 47.1}}}, {"quantity": "the rise of the vacuum level over the slab's inside, in eV", "methods_and_checks": ["r²SCAN+rVV10, on the lowest structures that a search on learned potentials and DFT's relaxations found. A mean or a change counts from the starting surface. RPBE, rev-vdW-DF2 and HSE06 are single points on the r²SCAN+rVV10 structures and lattice, and of those only rev-vdW-DF2 has dispersion. The cell keeps the untreated lattice, so a modified layer can be strained. Energies have no zero-point, thermal or spin–orbit terms, and none is a barrier. Against measurements, r²SCAN+rVV10 overbound atoms on metals by a mean 12% of their bonds (28% for halogens), where RPBE erred by 5%, and its shifts of levels were off by 38%. Both missed our marks. No binding energy was checked on a semiconductor."], "members": [{"member": "0.8 per nm², or 1/8 for each (1×1) cell of the unreconstructed face", "r²SCAN+rVV10": 0.27, "RPBE": 0.26, "rev-vdW-DF2": 0.25, "HSE06": 0.29}, {"member": "1.6 per nm², or 1/4 for each (1×1) cell of the unreconstructed face", "r²SCAN+rVV10": 0.49, "RPBE": 0.46, "rev-vdW-DF2": 0.45, "HSE06": 0.52}, {"member": "3.1 per nm², or 1/2 for each (1×1) cell of the unreconstructed face", "r²SCAN+rVV10": 0.75, "RPBE": 0.7, "rev-vdW-DF2": 0.68, "HSE06": 0.8}, {"member": "4.7 per nm², or 3/4 for each (1×1) cell of the unreconstructed face", "r²SCAN+rVV10": 0.81, "RPBE": 0.73, "rev-vdW-DF2": 0.72, "HSE06": 0.86}, {"member": "6.3 per nm², or 1 for each (1×1) cell of the unreconstructed face", "r²SCAN+rVV10": 0.84, "RPBE": 0.72, "rev-vdW-DF2": 0.73, "HSE06": 0.89}], "agreement": {"margin": 0.03, "all methods": {"on_each_member's_sign": {"agree": 5, "disagree": 0}, "on_each_pair's_order": {"agree": 7, "disagree": 0, "too_close_to_tell": 3}}, "RPBE against r²SCAN+rVV10": {"on_each_member's_sign": {"agree": 5, "disagree": 0}, "on_each_pair's_order": {"agree": 7, "disagree": 0, "too_close_to_tell": 3}, "mean_difference": -0.058, "mean_absolute_difference_as_percent_of_the_mean_size": 9.2, "mean_absolute_difference_in_changes_between_members_as_percent_of_their_mean_size": 18.5}, "rev-vdW-DF2 against r²SCAN+rVV10": {"on_each_member's_sign": {"agree": 5, "disagree": 0}, "on_each_pair's_order": {"agree": 9, "disagree": 0, "too_close_to_tell": 1}, "mean_difference": -0.066, "mean_absolute_difference_as_percent_of_the_mean_size": 10.4, "mean_absolute_difference_in_changes_between_members_as_percent_of_their_mean_size": 15.8}, "HSE06 against r²SCAN+rVV10": {"on_each_member's_sign": {"agree": 5, "disagree": 0}, "on_each_pair's_order": {"agree": 9, "disagree": 0, "too_close_to_tell": 1}, "mean_difference": 0.04, "mean_absolute_difference_as_percent_of_the_mean_size": 6.3, "mean_absolute_difference_in_changes_between_members_as_percent_of_their_mean_size": 5.5}}}, {"quantity": "the energy to take off GeI(g), in eV", "methods_and_checks": ["r²SCAN+rVV10. Each value is one local removal from the lowest structure that a search found, with ligands from within 5 Å. What stays behind was only relaxed, so a value is an upper bound, and can jump by several eV between members with the atom that was within reach and how well its hole heals. All the methods share those structures, so their agreement doesn't make such a jump a trend in etching. None has been checked against a measurement. RPBE, rev-vdW-DF2 and HSE06 are single points on the r²SCAN+rVV10 structures and lattice, and of those only rev-vdW-DF2 has dispersion. The cell keeps the untreated lattice, so a modified layer can be strained. Energies have no zero-point, thermal or spin–orbit terms, and none is a barrier."], "members": [{"member": "0.8 per nm², or 1/8 for each (1×1) cell of the unreconstructed face", "note": "Bonds cut: 3 Ge–Ge, 1 Ge–H and 1 Ge–I. It had none of its 1 ligand, and took 1 from other atoms.", "r²SCAN+rVV10": 5.02, "RPBE": 3.58, "rev-vdW-DF2": 4.29, "HSE06": 4.74}, {"member": "1.6 per nm², or 1/4 for each (1×1) cell of the unreconstructed face", "note": "Bonds cut: 3 Ge–Ge. It had 1 of its 1 ligand already.", "r²SCAN+rVV10": 5.24, "RPBE": 3.82, "rev-vdW-DF2": 4.55, "HSE06": 4.94}, {"member": "3.1 per nm², or 1/2 for each (1×1) cell of the unreconstructed face", "note": "Bonds cut: 3 Ge–Ge. It had 1 of its 1 ligand already.", "r²SCAN+rVV10": 5.23, "RPBE": 3.69, "rev-vdW-DF2": 4.49, "HSE06": 4.88}, {"member": "4.7 per nm², or 3/4 for each (1×1) cell of the unreconstructed face", "note": "Bonds cut: 3 Ge–Ge. It had 1 of its 1 ligand already.", "r²SCAN+rVV10": 4.83, "RPBE": 3.14, "rev-vdW-DF2": 4.04, "HSE06": 4.46}, {"member": "6.3 per nm², or 1 for each (1×1) cell of the unreconstructed face", "note": "Bonds cut: 3 Ge–Ge. It had 1 of its 1 ligand already. Its own record lists a doubt.", "r²SCAN+rVV10": 4.21, "RPBE": 2.43, "rev-vdW-DF2": 3.33, "HSE06": 3.81}], "agreement": {"margin": 0.03, "all methods": {"on_each_member's_sign": {"agree": 5, "disagree": 0}, "on_each_pair's_order": {"agree": 9, "disagree": 0, "too_close_to_tell": 1}}, "RPBE against r²SCAN+rVV10": {"on_each_member's_sign": {"agree": 5, "disagree": 0}, "on_each_pair's_order": {"agree": 9, "disagree": 0, "too_close_to_tell": 1}, "mean_difference": -1.57, "mean_absolute_difference_as_percent_of_the_mean_size": 32.1, "mean_absolute_difference_in_changes_between_members_as_percent_of_their_mean_size": 39.4}, "rev-vdW-DF2 against r²SCAN+rVV10": {"on_each_member's_sign": {"agree": 5, "disagree": 0}, "on_each_pair's_order": {"agree": 9, "disagree": 0, "too_close_to_tell": 1}, "mean_difference": -0.766, "mean_absolute_difference_as_percent_of_the_mean_size": 15.6, "mean_absolute_difference_in_changes_between_members_as_percent_of_their_mean_size": 17.9}, "HSE06 against r²SCAN+rVV10": {"on_each_member's_sign": {"agree": 5, "disagree": 0}, "on_each_pair's_order": {"agree": 9, "disagree": 0, "too_close_to_tell": 1}, "mean_difference": -0.34, "mean_absolute_difference_as_percent_of_the_mean_size": 6.9, "mean_absolute_difference_in_changes_between_members_as_percent_of_their_mean_size": 12.6}}}, {"quantity": "the energy to take off GeI₂(g), in eV", "methods_and_checks": ["r²SCAN+rVV10. Each value is one local removal from the lowest structure that a search found, with ligands from within 5 Å. What stays behind was only relaxed, so a value is an upper bound, and can jump by several eV between members with the atom that was within reach and how well its hole heals. All the methods share those structures, so their agreement doesn't make such a jump a trend in etching. None has been checked against a measurement. RPBE, rev-vdW-DF2 and HSE06 are single points on the r²SCAN+rVV10 structures and lattice, and of those only rev-vdW-DF2 has dispersion. The cell keeps the untreated lattice, so a modified layer can be strained. Energies have no zero-point, thermal or spin–orbit terms, and none is a barrier."], "members": [{"member": "1.6 per nm², or 1/4 for each (1×1) cell of the unreconstructed face", "note": "Bonds cut: 3 Ge–Ge, 1 Ge–H and 2 Ge–I. It had none of its 2 ligands, and took 2 from other atoms.", "r²SCAN+rVV10": 4.36, "RPBE": 2.61, "rev-vdW-DF2": 3.42, "HSE06": 3.88}, {"member": "3.1 per nm², or 1/2 for each (1×1) cell of the unreconstructed face", "note": "Bonds cut: 2 Ge–I, 3 Ge–Ge and 1 Ge–H. It had none of its 2 ligands, and took 2 from other atoms.", "r²SCAN+rVV10": 4.49, "RPBE": 2.59, "rev-vdW-DF2": 3.54, "HSE06": 3.88}, {"member": "4.7 per nm², or 3/4 for each (1×1) cell of the unreconstructed face", "note": "Bonds cut: 3 Ge–Ge and 1 Ge–I. It had 1 of its 2 ligands, and took 1 from other atoms.", "r²SCAN+rVV10": 4.17, "RPBE": 1.91, "rev-vdW-DF2": 3.11, "HSE06": 3.51}, {"member": "6.3 per nm², or 1 for each (1×1) cell of the unreconstructed face", "note": "Bonds cut: 3 Ge–Ge and 1 Ge–I. It had 1 of its 2 ligands, and took 1 from other atoms.", "r²SCAN+rVV10": 3.52, "RPBE": 1.05, "rev-vdW-DF2": 2.46, "HSE06": 2.76}], "agreement": {"margin": 0.03, "all methods": {"on_each_member's_sign": {"agree": 4, "disagree": 0}, "on_each_pair's_order": {"agree": 5, "disagree": 0, "too_close_to_tell": 1}}, "RPBE against r²SCAN+rVV10": {"on_each_member's_sign": {"agree": 4, "disagree": 0}, "on_each_pair's_order": {"agree": 5, "disagree": 0, "too_close_to_tell": 1}, "mean_difference": -2.1, "mean_absolute_difference_as_percent_of_the_mean_size": 50.7, "mean_absolute_difference_in_changes_between_members_as_percent_of_their_mean_size": 81.3}, "rev-vdW-DF2 against r²SCAN+rVV10": {"on_each_member's_sign": {"agree": 4, "disagree": 0}, "on_each_pair's_order": {"agree": 6, "disagree": 0}, "mean_difference": -1.0, "mean_absolute_difference_as_percent_of_the_mean_size": 24.2, "mean_absolute_difference_in_changes_between_members_as_percent_of_their_mean_size": 15.2}, "HSE06 against r²SCAN+rVV10": {"on_each_member's_sign": {"agree": 4, "disagree": 0}, "on_each_pair's_order": {"agree": 5, "disagree": 0, "too_close_to_tell": 1}, "mean_difference": -0.628, "mean_absolute_difference_as_percent_of_the_mean_size": 15.2, "mean_absolute_difference_in_changes_between_members_as_percent_of_their_mean_size": 28.7}}}, {"quantity": "the energy to take off GeI₄(g), in eV", "methods_and_checks": ["r²SCAN+rVV10. Each value is one local removal from the lowest structure that a search found, with ligands from within 5 Å. What stays behind was only relaxed, so a value is an upper bound, and can jump by several eV between members with the atom that was within reach and how well its hole heals. All the methods share those structures, so their agreement doesn't make such a jump a trend in etching. None has been checked against a measurement. RPBE, rev-vdW-DF2 and HSE06 are single points on the r²SCAN+rVV10 structures and lattice, and of those only rev-vdW-DF2 has dispersion. The cell keeps the untreated lattice, so a modified layer can be strained. Energies have no zero-point, thermal or spin–orbit terms, and none is a barrier."], "members": [{"member": "4.7 per nm², or 3/4 for each (1×1) cell of the unreconstructed face", "note": "Bonds cut: 3 Ge–Ge and 3 Ge–I. It had 1 of its 4 ligands, and took 3 from other atoms.", "r²SCAN+rVV10": 5.44, "RPBE": 2.86, "rev-vdW-DF2": 4.41, "HSE06": 4.48}, {"member": "6.3 per nm², or 1 for each (1×1) cell of the unreconstructed face", "note": "Bonds cut: 3 Ge–Ge and 3 Ge–I. It had 1 of its 4 ligands, and took 3 from other atoms.", "r²SCAN+rVV10": 4.85, "RPBE": 1.76, "rev-vdW-DF2": 3.81, "HSE06": 3.66}], "agreement": {"margin": 0.03, "all methods": {"on_each_member's_sign": {"agree": 2, "disagree": 0}, "on_each_pair's_order": {"agree": 1, "disagree": 0}}, "RPBE against r²SCAN+rVV10": {"on_each_member's_sign": {"agree": 2, "disagree": 0}, "on_each_pair's_order": {"agree": 1, "disagree": 0}, "mean_difference": -2.83, "mean_absolute_difference_as_percent_of_the_mean_size": 55.1, "mean_absolute_difference_in_changes_between_members_as_percent_of_their_mean_size": 86.4}, "rev-vdW-DF2 against r²SCAN+rVV10": {"on_each_member's_sign": {"agree": 2, "disagree": 0}, "on_each_pair's_order": {"agree": 1, "disagree": 0}, "mean_difference": -1.03, "mean_absolute_difference_as_percent_of_the_mean_size": 20.1, "mean_absolute_difference_in_changes_between_members_as_percent_of_their_mean_size": 1.7}, "HSE06 against r²SCAN+rVV10": {"on_each_member's_sign": {"agree": 2, "disagree": 0}, "on_each_pair's_order": {"agree": 1, "disagree": 0}, "mean_difference": -1.07, "mean_absolute_difference_as_percent_of_the_mean_size": 20.9, "mean_absolute_difference_in_changes_between_members_as_percent_of_their_mean_size": 39.0}}}]}